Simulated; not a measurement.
{"formula": "NaBS2O8", "space_group": "P2/c", "property": "band gap under pressure", "method": {"name": "r²SCAN, from cells of slightly less and more volume with the shape and atoms relaxed, at 0 K", "program": "dft", "known_error": "In our tests of r²SCAN on nine mostly stiff crystals without moments, the gap's dE/d ln V was on average 1.0 eV from the measured one and its dE/dP 7 meV per GPa, though a soft crystal's error per GPa can be many times that."}, "notes": ["The remaining notes are on the crystal's structure and ground state.", "The gap in r²SCAN is typically 20 to 30% too narrow, by our tests."], "values": {"gap_slope_with_pressure_meV_per_GPa": 91.3, "gap_slope_with_log_volume_eV": -2.71, "least_direct_gap_slope_with_log_volume_eV": -2.71, "hydrostatic_bulk_modulus_GPa": 29.7}, "structure": {"cell": {"a": 5.513, "b": 7.535, "c": 7.77, "beta": 108.78}, "sites": [["Na", "2e", 0, 0.066, 0.25], ["B", "2f", 0.5, 0.5457, 0.25], ["S", "4g", 0.3685, 0.2746, 0.0051], ["O", "4g", 0.1628, 0.1535, 0.9927], ["O", "4g", 0.3224, 0.4422, 0.1038], ["O", "4g", 0.3257, 0.3406, 0.8111], ["O", "4g", 0.3747, 0.2121, 0.4131]], "relaxed_in": "r²SCAN", "starting_structure": "a calculated one from the Materials Project"}, "ground_state": {"method": "r²SCAN", "program": "dft", "energy_above_hull_meV_per_atom": 0, "band_gap_eV": 7.02, "magnetic_order": "none"}, "notes_on_the_results": {"notes": ["With 2% less and more volume (steps of 0.02 in ln V), and the shape and atoms relaxed, the pressure changes by +0.64 and −0.55 GPa, which is a bulk modulus of 29.7 GPa. Each 1% of volume changes a by 0.61%, b by 0.26% and c by 0.12%, and the angles too.", "The r²SCAN gap changes by +54 meV when squeezed and by −54 meV when stretched, so dE/d ln V is −2.71 eV and dE/dP is 91.3 meV per GPa.", "The gap stays direct, so the least direct gap has nearly the same slope."]}, "run_times": {"this_property": ["r²SCAN relaxation in a fixed cell, 9 runs (24 atoms, 150 k-points): from 16 s (1 step) to 41 s (7 steps) on 16 vCPUs (AMD EPYC), summing to 4.0 min.", "r²SCAN single point with band energies, 3 runs (24 atoms, 36 k-points, bands at 54 k-points): 7 to 13 s each on 16 vCPUs (AMD EPYC), summing to 32 s.", "Together these used 73 vCPU-minutes."]}}